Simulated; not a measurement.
{"film": "amorphous Na₂Si₂O₅", "guest": "Os", "method": "Plane-wave PAW DFT in our DFT code, at Γ, in fixed periodic cells with one added atom of the guest. Many starts were proposed by a learned potential, and r²SCAN found every structure here, with a cutoff of 330 eV, coarse grids and a held total spin. Energies are single points at those structures, with a free spin and the program's search for lower electronic states, in r²SCAN, r²SCAN+rVV10 and PBEsol at 570 eV, and in HSE06 and DD-PBE0 at 510 eV. (The cutoffs are smooth, and the program's warnings quote their upper ends, 10% higher.) Another method may prefer another site, spin or path than r²SCAN's. DD-PBE0 is PBE0 with 1/ε∞ of exact exchange, here 0.44. A full shell with a wide gap was tested for a magnetic state only in r²SCAN. There is no spin–orbit coupling, and no thermal or zero-point term. A cell's highest filled and lowest empty Kohn–Sham levels are given where they lie at the guest, shifted for its images, which can put them outside the gap.", "cells": "The film is modelled by 6 periodic cells, with no surface, which were chosen from 8 for a low energy, a wide gap and few dangling bonds. First the learned potential PET-MAD-S 1.6 quenched them from the melt at a median rate of about 70 K/ps, with springs to keep hot anions from pairing. r²SCAN, in an earlier build of our DFT code, then aged each by keeping whichever of over 100 local disturbances lowered it, and r²SCAN+rVV10 relaxed it to zero stress. This record uses 2 of them.", "check_against_measurements": "We found no measured energy of solution or charge level to check these against. Ten ions' bonds in silica, two silicate glasses and As₂Se₃ were a mean of 3.7% from those in X-ray absorption, and mostly too long, which missed our mark of 3%. The measured ions have compensating charges nearby, which these lack, and six are in a glass of another composition.", "known_errors": "Cells scatter by a median 0.14 eV, and in 10 trials another seed's first search moved the stablest energy by a mean of 0.15 eV (each about 6% of a typical one), and at worst by 0.65 eV. In cells four times as large, 9 energies at charge +1 moved by a mean of 0.02 eV (about 1%), 16 at +2 by 0.10 eV (2%), and 10 at higher charges by 0.25 eV (5%), and at worst by 0.53 eV. About a tenth of charged sites have a potential that is centred away from the guest, and can be further off. VASP's r²SCAN, at the same structures, differed from 21 energies of solution by a mean of 0.04 eV (1.5%). A search twice as hard found a site over 0.1 eV lower for 16 of 81 charges, and ended that much higher for 3. Real films have rarer and deeper sites, and other defects, than a few small cells do, and their density may differ.", "film_alone": {"atoms_in_a_cell": {"Na": 24, "O": 60, "Si": 24}, "density_g_per_cm3": 2.49, "r²SCAN_permittivity_at_Γ_as_a_median_of_three_cells": {"static": 5.92, "optical": 2.27}, "gap_at_Γ_eV": {"r²SCAN": 4.28, "r²SCAN+rVV10": 4.16, "PBEsol": 3.69, "HSE06": 5.36, "DD-PBE0": 8.0}}, "definitions": "An energy of solution is that of moving one atom from its own crystal (hcp Os, relaxed in each semilocal method on a dense mesh), or from the vacuum, to the lowest site found in a cell. Any electrons go to or from the middle of that method's gap. A real contact sets another Fermi level, and each eV higher adds the charge × 1 eV, so a negative energy needn't mean that the metal dissolves. A charge is the whole cell's, and needn't be the guest's oxidation state. Its images are corrected by Kumagai and Oba's scheme. Charges from −1 to +3 were tried. A learned potential relaxed over 100 starts in a cell, in its voids and its bonds, and at each charge r²SCAN relaxed the lowest few and some others. In cell 1 r²SCAN also started from low sites found there for Au, Pt and Pd. In cell 2 r²SCAN also started from low sites found there for Hf, Ga and Fe. The guest replaces no atom, so a slow reaction with the film could end lower. A charge has values only if r²SCAN leaves no loose electron, hole or spin in the film in at least half of the cells, though the film's own bonds may take up or give a pair of electrons. A level under 0 or over the gap lies in a band. Two of the film's atoms count as bonded up to 0.33 Å over their covalent radii's sum, unless both are Si, Ge, B or P and they share two or more N, O or C neighbours. A bond is listed as broken or made only if their distance also changes by over 0.5 Å, and a metal's contacts with metals, Si or Ge aren't listed.", "stablest_charge_at_mid-gap": {"r²SCAN": "+2", "r²SCAN+rVV10": "+2", "PBEsol": "+2", "HSE06": "+2", "DD-PBE0": "+2"}, "its_mean_energy_of_solution_eV": {"from_its_crystal": {"r²SCAN": 3.94, "r²SCAN+rVV10": 3.87, "PBEsol": 4.47}, "from_the_free_atom": {"r²SCAN": -4.15, "r²SCAN+rVV10": -4.69, "PBEsol": -4.99, "HSE06": -4.28, "DD-PBE0": -4.8}}, "references'_moments_μB": {"the_free_atom": 4.0}, "mean_charge_levels_over_the_valence_edge_eV": {"r²SCAN": {"+3/+2": 1.43, "+2/0": 2.74, "0/−1": 3.38}, "r²SCAN+rVV10": {"+3/+2": 1.42, "+2/0": 2.73, "0/−1": 3.39}, "PBEsol": {"+3/+2": 1.14, "+2/0": 2.39, "0/−1": 2.86}, "HSE06": {"+3/+2": 2.22, "+2/0": 3.65, "0/−1": 4.26}, "DD-PBE0": {"+3/+2": 3.82, "+2/0": 5.41, "0/−1": 6.09}}, "methods_agree_on": {"the_stablest_charge": true, "the_sign_from_its_crystal": true, "the_sign_from_the_free_atom": true}, "by_charge": {"−1": {"mean_from_its_crystal_eV": {"r²SCAN": 6.38, "r²SCAN+rVV10": 6.47, "PBEsol": 6.58}, "mean_from_the_free_atom_eV": {"r²SCAN": -1.71, "r²SCAN+rVV10": -2.09, "PBEsol": -2.88, "HSE06": -0.76, "DD-PBE0": 0.12}, "r²SCAN_lowest_sites": {"cell 1": {"from_its_crystal_eV": 6.37, "charge_correction_in_that_eV": 0.31, "film's_bonds_changed": {"broken": {"Na–O": 8, "Si–O": 1}, "made": {"Na–O": 7}}, "neighbours_Å": "O 2.03, O 2.10, Si 2.24, O 2.51, Na 3.02", "guest's_Bader_charge_e": -0.42, "cell's_moment_μB": 1.0, "guest's_Hirshfeld_moment_μB": 0.86, "highest_filled_level": {"over_the_film's_valence_edge_eV": 2.99, "share_on_the_guest": 0.65}, "lowest_empty_level": {"over_the_film's_valence_edge_eV": 4.77, "share_on_the_guest": 0.74}, "atoms_within_3.6_Å_of_the_guest_xyz": "O 1.51 0.50 1.25; O -1.23 -1.29 -1.11; Si -0.26 1.83 -1.26; O -0.40 -2.17 1.20; Si -0.66 -2.62 -0.32; Na 0.09 -0.56 -2.71; Na -2.12 -0.93 1.93; Na 1.66 -1.79 2.01; Si 2.81 1.37 0.79; O -1.25 1.41 -2.63; Na -2.90 0.31 -1.52; O -1.20 3.09 -0.56; O 0.71 -3.14 -1.07; Na 0.35 1.27 3.15; Si -2.05 2.76 0.79; O 3.30 1.06 -0.79; O 0.82 2.78 -2.09; O -1.23 2.60 2.14; O -3.18 1.62 0.38"}, "cell 2": {"from_its_crystal_eV": 6.38, "charge_correction_in_that_eV": 0.31, "film's_bonds_changed": {"broken": {"Na–O": 6, "Si–O": 1}, "made": {"Na–O": 6, "Si–Si": 1}}, "neighbours_Å": "O 2.03, O 2.04, Si 2.29, O 2.35, Si 2.38, Na 2.88", "guest's_Bader_charge_e": -0.61, "cell's_moment_μB": 1.0, "guest's_Hirshfeld_moment_μB": 0.82, "highest_filled_level": {"over_the_film's_valence_edge_eV": 2.92, "share_on_the_guest": 0.74}, "lowest_empty_level": {"over_the_film's_valence_edge_eV": 4.7, "share_on_the_guest": 0.7}, "atoms_within_3.6_Å_of_the_guest_xyz": "O -1.16 -1.29 1.06; O 0.33 1.69 -1.09; Si 1.92 0.35 1.20; O -1.33 -0.60 -1.83; Si 0.19 -1.14 2.08; Na -2.73 0.90 -0.24; Si 0.18 2.98 -0.15; Na -1.46 -2.57 -0.76; O 1.85 -0.77 2.47; O -0.56 2.91 1.31; O 3.25 0.26 0.30; O 0.88 -3.17 -0.80; O 2.19 1.78 2.14; O -0.56 -0.54 3.48; Na 2.73 1.75 -1.50; Si -1.99 0.31 -2.97"}}}, "0": {"mean_from_its_crystal_eV": {"r²SCAN": 5.13, "r²SCAN+rVV10": 5.16, "PBEsol": 5.56}, "mean_from_the_free_atom_eV": {"r²SCAN": -2.95, "r²SCAN+rVV10": -3.4, "PBEsol": -3.9, "HSE06": -2.34, "DD-PBE0": -1.97}, "r²SCAN_lowest_sites": {"cell 1": {"from_its_crystal_eV": 4.99, "film's_bonds_changed": {"broken": {"Na–O": 10, "Si–O": 1}, "made": {"Na–O": 9}}, "neighbours_Å": "O 1.98, O 1.99, O 2.24, Si 2.35, Na 2.86", "guest's_Bader_charge_e": 0.07, "cell's_moment_μB": 2.0, "guest's_Hirshfeld_moment_μB": 1.61, "highest_filled_level": {"over_the_film's_valence_edge_eV": 2.68, "share_on_the_guest": 0.72}, "lowest_empty_level": {"over_the_film's_valence_edge_eV": 3.92, "share_on_the_guest": 0.66}, "atoms_within_3.6_Å_of_the_guest_xyz": "O -1.58 1.17 -0.23; O 1.46 -1.35 -0.04; O 1.16 1.19 -1.51; Si -1.07 -0.76 1.95; Na 1.02 1.28 2.35; Si -2.97 0.40 0.21; Na 0.92 -1.60 -2.43; Si 2.85 -1.33 0.73; O -2.71 -0.13 1.77; O -0.54 0.00 3.31; Na -0.06 3.24 -0.91; O -1.24 -2.35 2.18; O 3.22 0.15 1.26; O -1.74 -1.18 -2.84; O -3.35 -0.98 -0.69; Si 1.07 1.46 -3.08"}, "cell 2": {"from_its_crystal_eV": 5.28, "film's_bonds_changed": {"broken": {"Na–O": 5, "Si–O": 2}, "made": {"Na–O": 5, "Si–O": 1}}, "neighbours_Å": "O 1.95, O 1.98, O 2.26, Si 2.33, Na 2.88", "guest's_Bader_charge_e": 0.17, "cell's_moment_μB": 2.0, "guest's_Hirshfeld_moment_μB": 1.58, "highest_filled_level": {"over_the_film's_valence_edge_eV": 2.36, "share_on_the_guest": 0.74}, "lowest_empty_level": {"over_the_film's_valence_edge_eV": 3.8, "share_on_the_guest": 0.64}, "atoms_within_3.6_Å_of_the_guest_xyz": "O 1.19 -1.54 -0.06; O -1.28 1.49 -0.23; O -1.93 -1.18 0.11; Si 1.51 1.76 -0.21; Na 1.05 1.07 2.46; Si 1.77 -1.85 -1.55; Na -0.51 1.73 -2.48; Na -0.50 -3.03 0.25; O 0.81 -1.22 -2.79; Si -0.96 2.99 0.29; Na -2.88 0.61 1.16; O 0.65 3.02 0.71; Si -2.62 -1.39 -1.32; O 1.72 2.26 -1.71; O -1.26 0.94 2.95; O -2.54 0.00 -2.26; O 2.95 1.73 0.64"}}}, "+1": {"mean_from_its_crystal_eV": {"r²SCAN": 4.75, "r²SCAN+rVV10": 4.73, "PBEsol": 5.56}, "mean_from_the_free_atom_eV": {"r²SCAN": -3.33, "r²SCAN+rVV10": -3.83, "PBEsol": -3.9, "HSE06": -2.98, "DD-PBE0": -3.13}, "r²SCAN_lowest_sites": {"cell 1": {"from_its_crystal_eV": 4.57, "charge_correction_in_that_eV": 0.22, "film's_bonds_changed": {"broken": {"Na–O": 11, "Si–O": 1}, "made": {"Na–O": 9}}, "neighbours_Å": "O 1.95, O 1.96, O 2.12, Si 2.45, Na 2.96", "guest's_Bader_charge_e": 0.55, "cell's_moment_μB": 3.0, "guest's_Hirshfeld_moment_μB": 2.28, "highest_filled_level": {"over_the_film's_valence_edge_eV": 0.69, "share_on_the_guest": 0.72}, "lowest_empty_level": {"over_the_film's_valence_edge_eV": 2.62, "share_on_the_guest": 0.67}, "atoms_within_3.6_Å_of_the_guest_xyz": "O -1.60 1.10 -0.18; O 1.49 -1.27 0.11; O 1.18 1.36 -1.12; Si -1.01 -0.64 2.13; Na 1.11 1.41 2.35; Si -3.01 0.43 0.35; Na 1.08 -1.66 -2.50; O -2.63 -0.07 1.89; Si 2.88 -1.24 0.91; Si 1.09 1.57 -2.74; O -1.10 -2.23 2.24; O -0.44 0.19 3.39; O -1.82 -1.08 -2.69; O 0.19 0.33 -3.45; Na 0.01 3.46 -0.68; O 3.23 0.25 1.42; O -3.41 -0.94 -0.53"}, "cell 2": {"from_its_crystal_eV": 4.94, "charge_correction_in_that_eV": 0.27, "film's_bonds_changed": {"broken": {"Na–O": 3}, "made": {"Na–O": 2}}, "neighbours_Å": "O 1.92, O 2.00, Na 2.98, Na 3.21, Na 3.34", "guest's_Bader_charge_e": 0.49, "cell's_moment_μB": 3.0, "guest's_Hirshfeld_moment_μB": 2.58, "highest_filled_level": {"over_the_film's_valence_edge_eV": 0.49, "share_on_the_guest": 0.88}, "lowest_empty_level": {"over_the_film's_valence_edge_eV": 2.26, "share_on_the_guest": 0.87}, "atoms_within_3.6_Å_of_the_guest_xyz": "O 1.62 0.90 0.50; O -1.69 -0.95 -0.49; Si -2.86 0.17 -0.55; Na 2.17 -1.96 0.59; O -2.85 1.05 0.83; Na -0.74 2.66 -1.64; Si 3.11 1.02 -0.16; Na -1.16 0.06 3.13; O -2.64 1.17 -1.81; Na -1.31 -3.30 -0.05; O 1.04 -3.37 -0.61"}}}, "+2": {"mean_from_its_crystal_eV": {"r²SCAN": 3.94, "r²SCAN+rVV10": 3.87, "PBEsol": 4.47}, "mean_from_the_free_atom_eV": {"r²SCAN": -4.15, "r²SCAN+rVV10": -4.69, "PBEsol": -4.99, "HSE06": -4.28, "DD-PBE0": -4.8}, "r²SCAN_lowest_sites": {"cell 1": {"from_its_crystal_eV": 3.66, "charge_correction_in_that_eV": 0.86, "film's_bonds_changed": {"broken": {"Na–O": 21, "Si–O": 1}, "made": {"Na–O": 22, "Si–O": 1}}, "neighbours_Å": "O 1.99, O 2.00, O 2.03, O 2.13, Na 3.01", "guest's_Bader_charge_e": 1.09, "cell's_moment_μB": 2.0, "guest's_Hirshfeld_moment_μB": 1.65, "highest_filled_level": {"over_the_film's_valence_edge_eV": 1.86, "share_on_the_guest": 0.77}, "lowest_empty_level": {"over_the_film's_valence_edge_eV": 3.16, "share_on_the_guest": 0.71}, "atoms_within_3.6_Å_of_the_guest_xyz": "O -1.98 -0.14 -0.06; O -0.30 1.94 -0.41; O 1.97 0.49 -0.01; O -0.05 -2.09 0.38; Na 0.51 0.64 2.90; Si -2.75 0.35 1.30; Na 1.46 -2.43 -1.21; Si 0.08 2.46 -1.88; Si 2.51 1.89 -0.63; Na -2.15 -2.35 -0.69; O -1.93 0.53 2.64; O 1.72 2.17 -2.10; Si 0.04 -3.16 1.56; O -0.68 1.59 -3.09"}, "cell 2": {"from_its_crystal_eV": 4.21, "charge_correction_in_that_eV": 0.77, "film's_bonds_changed": {"broken": {"Na–O": 34, "Si–O": 1}, "made": {"Na–O": 33, "Si–O": 1}}, "neighbours_Å": "O 2.02, O 2.03, O 2.04, O 2.06, Na 3.16", "guest's_Bader_charge_e": 1.1, "cell's_moment_μB": 2.0, "guest's_Hirshfeld_moment_μB": 1.64, "highest_filled_level": {"over_the_film's_valence_edge_eV": 1.62, "share_on_the_guest": 0.74}, "lowest_empty_level": {"over_the_film's_valence_edge_eV": 2.92, "share_on_the_guest": 0.73}, "atoms_within_3.6_Å_of_the_guest_xyz": "O -1.69 0.59 -0.94; O 0.55 1.82 0.73; O 1.56 -0.73 1.09; O -0.22 -1.71 -1.12; Si 0.18 -1.36 -2.67; O 0.73 0.08 -2.92; Na -1.30 -2.69 0.59; Si 1.57 2.72 -0.14; Na -2.31 0.42 2.12; Si 1.38 -1.54 2.45; Na -0.69 1.77 -2.72; Na 2.27 -2.48 -0.76; Na 3.50 0.33 0.46; O 1.11 2.91 -1.72; Si -3.17 0.75 -1.46"}}}, "+3": {"mean_from_its_crystal_eV": {"r²SCAN": 4.65, "r²SCAN+rVV10": 4.53, "PBEsol": 5.18}, "mean_from_the_free_atom_eV": {"r²SCAN": -3.44, "r²SCAN+rVV10": -4.03, "PBEsol": -4.28, "HSE06": -3.81, "DD-PBE0": -4.61}, "r²SCAN_lowest_sites": {"cell 1": {"from_its_crystal_eV": 4.39, "charge_correction_in_that_eV": 2.17, "film's_bonds_changed": {"broken": {"Na–O": 22, "Si–O": 1}, "made": {"Na–O": 19, "Si–O": 1}}, "neighbours_Å": "O 1.92, O 1.95, O 1.98, O 2.02, Na 3.21", "guest's_Bader_charge_e": 1.6, "cell's_moment_μB": 3.0, "guest's_Hirshfeld_moment_μB": 2.33, "highest_filled_level": {"over_the_film's_valence_edge_eV": -0.95, "share_on_the_guest": 0.71}, "lowest_empty_level": {"over_the_film's_valence_edge_eV": 1.05, "share_on_the_guest": 0.74}, "atoms_within_3.6_Å_of_the_guest_xyz": "O -0.34 1.83 -0.49; O -1.94 -0.17 -0.02; O 1.93 0.46 -0.06; O 0.07 -1.98 0.39; Si -2.77 0.35 1.32; Si 0.09 2.45 -1.94; Si 2.52 1.87 -0.67; Na 0.49 0.61 3.11; Na 1.49 -2.58 -1.27; O -1.91 0.52 2.63; Na -2.18 -2.39 -0.70; O 1.72 2.14 -2.12; Si 0.09 -3.11 1.55; O -0.68 1.61 -3.15"}, "cell 2": {"from_its_crystal_eV": 4.91, "charge_correction_in_that_eV": 1.96, "film's_bonds_changed": {"broken": {"Na–O": 34, "Si–O": 1}, "made": {"Na–O": 32, "Si–O": 1}}, "neighbours_Å": "O 1.96, O 1.96, O 1.96, O 1.98, Na 3.29", "guest's_Bader_charge_e": 1.6, "cell's_moment_μB": 3.0, "guest's_Hirshfeld_moment_μB": 2.28, "highest_filled_level": {"over_the_film's_valence_edge_eV": -0.68, "share_on_the_guest": 0.61}, "lowest_empty_level": {"over_the_film's_valence_edge_eV": 1.16, "share_on_the_guest": 0.71}, "atoms_within_3.6_Å_of_the_guest_xyz": "O -1.65 0.59 -0.88; O 1.45 -0.68 1.13; O 0.46 1.81 0.61; O -0.11 -1.66 -1.07; O 0.83 0.10 -2.85; Si 0.29 -1.35 -2.66; Si 1.59 2.73 -0.15; Na -1.27 -2.88 0.56; Si 1.40 -1.56 2.48; Na -2.42 0.38 2.19; Na -0.64 1.78 -2.85; Si -3.14 0.73 -1.44; Na 3.53 0.22 0.41; O 1.19 2.90 -1.74"}}}}, "doubts": ["The cells are too small for a higher charge, which may be stabler."], "run_times": ["the guest's starting places, by geometry alone, 2 runs: 9 to 12 s each on 4 vCPUs (AMD EPYC 9755).", "relaxations with a learned potential, and not DFT, 20 runs (109 atoms): 6 to 47 s each on one shared H100.", "relaxations at each charge, in r²SCAN at the searches' cutoff, in our DFT code, 2 runs (109 atoms): 339 to 398 s each on one H100.", "relaxations at each charge, in r²SCAN at the searches' cutoff, in our DFT code, 10 runs (109 atoms): 532 to 1,555 s each on 4 vCPUs (AMD EPYC 9755).", "relaxations of the film with the guest taken out, in r²SCAN at the searches' cutoff, in our DFT code, 6 runs (108 atoms): 219 to 787 s each on 4 vCPUs (AMD EPYC 9755).", "single points in r²SCAN, with the search for lower states, in our DFT code, 6 runs (108 atoms): 86 to 144 s each on 8 vCPUs (AMD EPYC 9755).", "single points in r²SCAN, then r²SCAN+rVV10, then PBEsol, with the search for lower states, in our DFT code, 12 runs (108 to 109 atoms): 43 to 768 s each on 8 vCPUs (AMD EPYC, AMD EPYC 9755).", "single points in HSE06, then DD-PBE0, with the search for lower states, in our DFT code, 2 runs (108 atoms): 13 to 14 s each on one H200.", "single points in HSE06, then DD-PBE0, with the search for lower states, in our DFT code, 10 runs (109 atoms): 28 to 50 s each on one H100.", "the free atom in r²SCAN, in our DFT code (1 atoms): 30 s on 8 vCPUs (AMD EPYC).", "the free atom in r²SCAN+rVV10, in our DFT code (1 atoms): 38 s on 8 vCPUs (AMD EPYC).", "the free atom in PBEsol, in our DFT code (1 atoms): 22 s on 8 vCPUs (AMD EPYC).", "the free atom in HSE06, in our DFT code (1 atoms): 49 s on 8 vCPUs (AMD EPYC).", "the free atom in DD-PBE0, in our DFT code (1 atoms): 106 s on 8 vCPUs (AMD EPYC 9755).", "the guest's own crystal, relaxed in r²SCAN, in our DFT code (2 atoms): 19 s on 8 vCPUs (AMD EPYC).", "the guest's own crystal, relaxed in r²SCAN+rVV10, in our DFT code (2 atoms): 22 s on 8 vCPUs (AMD EPYC).", "the guest's own crystal, relaxed in PBEsol, in our DFT code (2 atoms): 13 s on 8 vCPUs (AMD EPYC)."]}